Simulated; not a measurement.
{"formula": "HfV2", "space_group": "I4_122", "property": "electron–phonon coupling and superconductivity", "method": {"name": "An attempt at harmonic phonons and their coupling to the electrons by linear response in r²SCAN, without spin–orbit coupling, and then at the isotropic Eliashberg equations, with an assumed μ* of 0.13, the conventional value (arXiv:cond-mat/9604124), which we take at the phonons' root mean square energy", "program": "dft", "known_error": "In our tests on 39 superconductors it gave 0.3 to 5.5 times the measured transition temperature, and typically 1.3 times, on 20 its λ was typically 1.5 times the value inferred from experiment, and a few metals that hardly superconduct, or don't, got transitions of up to 12 K."}, "notes": ["In our test, V and two compounds of Ni got three to five times their measured transitions, and other crystals that are rich in V, Cr or Ni may too.", "The remaining notes are on the crystal's structure and ground state.", "A real form can lie above another if it is made at high pressure or temperature. DFT can also misrank two forms, as r²SCAN puts rutile above anatase, and hcp Co above bcc.", "r²SCAN can give a metal moments that are too large, or that the real one lacks, and can choose the wrong order."], "caution": "Some of these results are doubtful; see the notes after them.", "structure": {"cell": {"a": 5.402, "c": 6.893}, "sites": [["Hf", "4a", 0, 0, 0], ["V", "8f", 0.5085, 0.25, 0.125]], "relaxed_in": "r²SCAN", "starting_structure": "a measured one from the Crystallography Open Database"}, "values": {"electron_phonon_coupling_lambda": null, "superconducting_temperature_K": null}, "ground_state": {"method": "r²SCAN", "program": "dft", "energy_above_hull_meV_per_atom": 29, "magnetic_order": "antiferromagnetic"}, "notes_on_the_results": {"notes": ["No value is given. The ground state has moments, which a run in PBEsol didn't keep, and this calculation is of the crystal without them.", "The run's numbers follow all the same. They may be far off.", "The DFT code relaxed the crystal again in r²SCAN, where its volume is 2.4% smaller and its cell's proportions change by 16%. Linear response gave its harmonic phonons and their coupling to the electrons, on a mesh that stands for a supercell 15 Å wide. The electrons' smearing of 0.4 eV, with which the phonons were calculated, can hide a weak charge-density wave. For the sums over the Fermi surface, the phonons and their coupling were interpolated onto a much denser mesh.", "Coupling: λ = 1.78, with 1.65 states per eV per atom at r²SCAN's Fermi level. The phonons that couple have a logarithmic mean of 12.7 meV and a root mean square of 16.0 meV, so λ⟨ω²⟩ = 455 meV². That product goes inversely as the mass of the atoms that move, so it weighs light atoms most, and compares the strength of scattering only between crystals of like masses. The highest phonon is 33.5 meV.", "Phonons under 14.4 meV give half of λ. By wavevector, the 43% of the zone that couples most strongly gives half. The three lowest of the 18 branches give 35%. By the atoms that move, Hf gives 0.69 and V gives 1.09.", "Transition: the isotropic Eliashberg equations give 20.6 K with an assumed repulsion of μ* = 0.13 at the phonons' root mean square energy, 23.0 K with 0.10 and 18.2 K with 0.16. McMillan's formula gives 18.0 K, and Allen and Dynes's 20.7 K.", "The anisotropic equations, which let the gap vary over the Fermi surface as it can in a clean crystal, and follow the density of states away from the Fermi level, give 21.9 K. At a quarter of that temperature, the middle 90% of the states at the Fermi level have gaps of 3.33 to 4.84 meV, a spread of 35% of their mean.", "The coupling makes the electrons 1 + λ = 2.78 times as heavy, and with that their heat capacity over the temperature is γ = 32.49 mJ/(mol K²) per formula unit. The bands alone give a plasma energy of E = 2.4 eV and a Fermi speed of v = 0.15 × 10⁶ m/s, in the mean over directions. Without defects, the London penetration depth is then ħc√(1 + λ)/E = 140 nm. Mitrović's fit gives a superconducting gap of Δ = 4.1 meV for the isotropic transition, and so a coherence length of ħv/(πΔ(1 + λ)) = 2.67 nm.", "With an eighth of the points on the mesh for the Fermi surface, λ comes out within 1%, and the transition within 0.1 K. The density of states on the mesh for the Fermi surface is 7% below the converged one, so λ is probably about as much too low. The figure that is given for the states at the Fermi level is the converged one, and not the mesh's. There were 2 runs, in which the phonons' mesh, the k-points and the Fermi surface's mesh stood for supercells of the following widths. At 13, 38 and 102 Å, the softest phonons depended much on their interpolation, and λ was 1.79. The run at 15, 31 and 92 Å gave this result. At q = (0.5, 0, 0.5) in the reciprocal axes of the cell that is given, where a distortion would double the primitive cell, the phonons are merely interpolated, so an instability there could be missed. Plainly interpolated, some phonons would be imaginary, and only their correction on a finer mesh of k-points makes them real, so λ is rougher than usual.", "Its λ is over 1.3, and one so large is often overstated. In our test, three compounds with one got about two to four times the λ that measurements give. Spin fluctuations are left out, and if they are strong here they would lower the transition, or remove it.", "The remaining notes are on the crystal's structure and ground state.", "The crystal's structure is within 0.1 Å of space group I4_1/amd.", "The crystal's relaxation began in space group Fd-3m with 6 atoms in the primitive cell, and didn't keep that symmetry.", "Another structure of this formula, one built by analogy with a form of ZrV₂, in space group P6_3/mmc, lies 8 meV per atom below the crystal.", "Against the structure on which the magnetic orders were first compared, the lowest one's relaxation strains the crystal by up to 6.9% and shifts atoms by up to 0.04 Å."]}, "run_times": {"this_property": ["r²SCAN single point (6 atoms, 5×5×5 k-mesh): 5 s on 4 vCPUs (Intel Xeon).", "r²SCAN relaxation, 2 runs (6 atoms): 12 s (400 k-points, 4 steps) and 19 s (7×7×7 k-mesh, 10 steps) on 4 vCPUs (Intel Xeon).", "r²SCAN relaxation (6 atoms, 10×10×10 k-mesh, 4 steps): 8 s on 16 vCPUs (AMD EPYC).", "r²SCAN DFPT electron–phonon coupling with its ground state, Boltzmann resistivity and Eliashberg equations, 2 runs (6 atoms): 7.7 min (6×6×6 k-mesh, 3×3×3 q-mesh, 18×18×18 fine k- and q-mesh) and 28 min (432 k-points, 16-point q-mesh, 8,192-point fine k- and q-mesh) on 60 vCPUs (AMD EPYC).", "Together these used 36 vCPU-hours."]}}